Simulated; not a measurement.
{"formula": "Ba4LaBi3O12", "space_group": "Im-3m", "property": "Bader charges", "method": {"name": "r²SCAN, with Bader's analysis of the density", "program": "our DFT code", "known_error": "In our tests on over 100 crystals, our DFT code's and VASP's mean charges of an element differed by 0.01 e in the median, and by about 0.3 e at most, in perchlorates, where our DFT code's match a calculation with all the electrons."}, "notes": ["A Bader charge is not an oxidation state: in a salt it's usually smaller, and in an alloy it also counts how the atoms share the space.", "Our own script averages the atoms' charges, and gives any maximum of the density on a bond between two like atoms of a non-metal or metalloid to those atoms.", "Electrons between the atoms, as in an electride, count as an atom's unless the density has a maximum there.", "The values leave out spin–orbit coupling."], "caution": "The crystal's structure or ground state is in some doubt; see the notes after the results.", "values": {"mean_charges_e": {"Ba": 1.62, "La": 2.08, "Bi": 2.32, "O": -1.29}, "mean_basin_volumes_Å3": {"Ba": 25.1, "La": 16.7, "Bi": 13.7, "O": 15.2}}, "structure": {"cell": {"a": 8.804}, "sites": [["Ba", "8c", 0.25, 0.25, 0.25], ["La", "2a", 0, 0, 0], ["Bi", "6b", 0, 0.5, 0.5], ["O", "12d", 0.25, 0, 0.5], ["O", "12e", 0.2606, 0, 0]], "relaxed_in": "r²SCAN", "starting_structure": "a calculated one from the Alexandria database"}, "ground_state": {"method": "r²SCAN", "program": "our DFT code", "energy_above_hull_meV_per_atom": 68, "magnetic_order": "none"}, "notes_on_the_results": {"notes": ["The remaining notes are on the crystal's structure and ground state.", "The ground state's Fermi level lies about 1.1 eV above a gap of about 0.8 eV, with 2 electrons between them for every 20 atoms.", "By the formula's charges, its Bi has a partly filled s shell, so in the real crystal those ions may split into two valences and open a gap. In our tests BaBiO₃, SrBiO₃ and BiO₂ were metals with one Bi site, but had gaps in lower forms with two."]}, "run_times": {"this_property": ["Our DFT code, r²SCAN single point with Bader charges (20 atoms, 7×7×7 k-mesh): 39 s on 4 vCPUs (Intel Xeon)."]}}